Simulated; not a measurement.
{"formula": "BN", "space_group": "F-43m", "property": "the optical frequencies, with the atoms that move in each", "method": {"name": "lattice dynamics at Γ, starting from the crystal as relaxed in r²SCAN+D3", "program": "our DFT code", "run_in": "r²SCAN+D3", "as_run": ["Our DFT code calculated the vibrations at Γ by perturbation theory in r²SCAN+D3, for the relaxed crystal."], "in_general": "The harmonic frequencies at the zone centre of the primitive cell are calculated in the ground state's own method and magnetic order, for a metal or an insulator. They leave out the longitudinal shift, anharmonicity and the rest of the zone, so they can't show that a crystal is stable. Against 15 or more crystals' measurements, r²SCAN's and HSE06's highest frequency was typically 2 or 3% off, more if soft. Our DFT code gives the force constants, or VASP the forces on displaced atoms, from which our own scripts take them. The scripts impose the crystal's symmetry and the acoustic sum rule, and find the modes."}, "notes": ["Our DFT code calculated the vibrations at Γ by perturbation theory in r²SCAN+D3, for the relaxed crystal."], "values": {"lowest_optical_vibration_at_Γ_in_cm⁻¹": 1053, "highest_vibration_at_Γ_without_the_longitudinal_shift_in_cm⁻¹": 1053}, "structure": {"cell": {"a": 3.601}, "sites": [["B", "4a", 0, 0, 0], ["N", "4c", 0.25, 0.25, 0.25]], "relaxed_in": "r²SCAN+D3", "starting_structure": "a measured one from the Crystallography Open Database"}, "notes_on_the_results": {"notes": ["Optical vibrations at Γ in cm⁻¹: 1053 (×3). Its kinetic energy is 56% B and 44% N. In a polar crystal these are the transverse frequencies.", "Each element's frequency in cm⁻¹, if one of its atoms moved in every primitive cell, all in step, with the other atoms held, as a root mean square over sites and directions: B 791 and N 695. That leaves out the forces between an atom and its own copies, the nearest 2.5 Å away, so an atom that moved alone could be far faster. The root mean square of all the frequencies at Γ, with the three acoustic ones as zero, is 744 cm⁻¹."]}, "run_times": {"this_calculation": ["Our DFT code, r²SCAN+D3 DFPT Γ-point phonons with their ground state (2 atoms, 9×9×9 k-mesh): 11 s on 4 vCPUs (Intel Xeon)."]}}